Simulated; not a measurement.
{"formula": "LiSn(PO4)(OH)", "space_group": "P-1", "property": "relaxed structure and formation energy", "method": {"name": "r²SCAN", "program": "dft", "known_error": "On oxides and halides in our tests, it missed measured formation enthalpies by 0.07 eV per atom and volumes by 1% on average. Its competing phases and elements may have used any of our builds. Put on one zero, their energies agreed within 0.13 meV per atom in nine of ten, but about one magnetic run in fifty ended in another state."}, "notes": ["The values with spin–orbit coupling rest on a further run, with no atom moved. All the others leave it out.", "The hull is built from a list of measured and predicted phases of these elements, in the same method. Most of those were relaxed by a learned potential and then loosely by DFT, which in a few left the potential's cell as it was.", "A label such as Sn1 counts that element's sites, in the structure's order.", "Our list of phases has no other structure of this formula, so none was compared.", "The relaxed crystal is itself among the listed phases, one from the Materials Project.", "The gap in r²SCAN is typically 20 to 30% too narrow, by our tests."], "values": {"formation_energy_eV_per_atom": -1.982, "energy_above_hull_meV_per_atom": 72, "cohesive_energy_eV_per_atom": 4.73, "band_gap_eV": 3.11, "gap_is_direct": false, "least_direct_gap_eV": 3.34, "density_g_per_cm3": 3.67, "volume_Å3_per_atom": 11.93, "magnetic_order": "none", "formation_energy_with_spin_orbit_eV_per_atom": -1.979, "band_gap_with_spin_orbit_eV": 3.1, "least_direct_gap_with_spin_orbit_eV": 3.33, "dimensions_of_bonding": 3, "is_polar": false, "nearest_neighbours_Å": {"H–O": 1.0, "P–O": 1.52, "Li–O": 1.95, "Sn–O": 2.03}, "neighbours": {"Li": "5 O at 1.95 to 2.33 Å", "Sn1": "6 O (2 at 2.03, 2 at 2.05 and 2 at 2.14 Å) [SnO₆ octahedron, angles 82 to 98°]", "Sn2": "6 O (4 at 2.44 and 2 at 2.53 Å) [SnO₆ octahedron, angles 82 to 98°]", "H": "1 O at 1.00 Å, facing 1 O at 1.66 Å (O–H···O 168°)", "P": "4 O (2 at 1.52, 1 at 1.57 and 1 at 1.58 Å)", "O1": "1 H at 1.00 Å, 1 Li at 1.97 Å and 2 Sn at 2.03 and 2.53 Å", "O2": "1 P at 1.58 Å, 2 Li at 2.12 and 2.33 Å and 1 Sn at 2.14 Å", "O3": "1 P at 1.57 Å, 1 Sn at 2.05 Å and 1 Li at 2.28 Å", "O4": "1 P at 1.52 Å and 1 Sn at 2.44 Å (P–O–Sn 145°)", "O5": "1 P at 1.52 Å, 1 Li at 1.95 Å and 1 Sn at 2.44 Å"}, "shortest_distances_of_other_pairs_Å": {"Li–Li": 2.86, "Li–Sn": 3.17}, "lowest_mixture_of_other_formulas": [{"formula": "Li3PO4", "space_group": "Pmn2_1", "share_of_atoms": 0.296, "formation_energy_eV_per_atom": -2.588, "structure_is_from": "the Materials Project"}, {"formula": "Sn(PO4)(OH)", "space_group": "P2_1/c", "share_of_atoms": 0.296, "formation_energy_eV_per_atom": -1.982, "structure_is_by_analogy": true}, {"formula": "Sn3(PO4)2", "space_group": "P2_1/c", "share_of_atoms": 0.241, "formation_energy_eV_per_atom": -1.993, "structure_is_from": "the Materials Project"}, {"formula": "H2O", "space_group": "Cmc2_1", "share_of_atoms": 0.111, "formation_energy_eV_per_atom": -1.045, "structure_is_from": "the Materials Project"}, {"formula": "SnO2", "space_group": "P4_2/mnm", "share_of_atoms": 0.056, "formation_energy_eV_per_atom": -1.869, "structure_is_from": "the Materials Project"}], "energy_above_that_mixture_meV_per_atom": 72}, "structure": {"cell": {"a": 5.076, "b": 5.792, "c": 8.192, "alpha": 109.54, "beta": 104, "gamma": 96.96}, "sites": [["Li", "2i", 0.0958, 0.4472, 0.8437], ["Sn", "1a", 0, 0, 0], ["Sn", "1h", 0.5, 0.5, 0.5], ["H", "2i", 0.0791, 0.7514, 0.711], ["P", "2i", 0.445, 0.1442, 0.7906], ["O", "2i", 0.0614, 0.299, 0.234], ["O", "2i", 0.2284, 0.7835, 0.1229], ["O", "2i", 0.3243, 0.1909, 0.9555], ["O", "2i", 0.3501, 0.8708, 0.6623], ["O", "2i", 0.3499, 0.3279, 0.7057]], "relaxed_in": "r²SCAN", "before_relaxation": {"source": "a calculated one from the Materials Project", "space_group": "P-1", "cell": {"a": 5.173, "b": 5.928, "c": 8.086, "alpha": 110.22, "beta": 104.8, "gamma": 96.18}, "sites": [["Li", "2i", 0.0742, 0.425, 0.8241], ["Sn", "1a", 0, 0, 0], ["Sn", "1h", 0.5, 0.5, 0.5], ["H", "2i", 0.0721, 0.7477, 0.6998], ["P", "2i", 0.4294, 0.1344, 0.7797], ["O", "2i", 0.0592, 0.3045, 0.2393], ["O", "2i", 0.2462, 0.7998, 0.1359], ["O", "2i", 0.3131, 0.1912, 0.9504], ["O", "2i", 0.3244, 0.8636, 0.6471], ["O", "2i", 0.3347, 0.3151, 0.6914]]}}, "notes_on_the_results": {"notes": ["DFT reaches this structure both by itself and after a learned potential has taken the relaxation's first steps. No distortion of lower symmetry was looked for, except any that an order of spins or orbitals brings, so the crystal may be unstable against one.", "Through its 5 O, Li shares edges with 1 Li, 2 Sn and 1 P, and corners with 2 Sn and 2 P. Through its 6 O, Sn1 shares edges with 4 Li, and corners with 2 Sn (Sn–O–Sn 128°) and 4 P. Through its 6 O, Sn2 shares corners with 4 Li, 2 Sn (Sn–O–Sn 128°) and 4 P. Through its 4 O, P shares an edge with 1 Li, and corners with 2 Li and 4 Sn.", "The formation energy is relative to bcc Li, grey Sn, H₂ molecules, black P (measured enthalpies usually start from red P or else from white P, which lies higher) and O₂ molecules.", "No moments survive from a start with parallel spins.", "The band gap is indirect, from the zone-boundary point k = (0, 0.5, −0.5) to the zone-boundary point k = (0, 0, 0.5). The least direct gap lies at a point near k = (0.24, 0.34, −0.17). Here k is in the reciprocal axes of the conventional cell."]}, "run_times": {"relaxation_and_ground_state": ["The learned potential PET-MAD, first guess at the structure, which DFT may not use (18 atoms): 19 s on 4 vCPUs (Intel Xeon).", "r²SCAN single point, 4 runs (18 atoms): from 8 s (36 k-points) to 36 s (210 k-points) on 4 vCPUs (Intel Xeon), summing to 84 s.", "r²SCAN relaxation, 2 runs (18 atoms): 16 s (36 k-points, 11 steps) and 22 s (48 k-points, 7 steps) on 4 vCPUs (Intel Xeon).", "r²SCAN single point with band energies (18 atoms, 48 k-points, bands at 191 k-points): 12 s on 16 vCPUs (Intel Xeon).", "r²SCAN single point with band energies, 2 runs (18 atoms, 48 k-points): 16 s (bands at 67 k-points) and 43 s (bands at 30 k-points) on 4 vCPUs.", "r²SCAN+SOC single point with band energies (18 atoms, 36 k-points, bands at 15 k-points): 3 s on one H100 GPU.", "Together these used 17 vCPU-minutes and 3 s of an H100."]}}